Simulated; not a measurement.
{"formula": "BiSbO3", "space_group": "C2/c", "property": "Bader charges", "method": {"name": "r²SCAN, with Bader's analysis of the density", "program": "our DFT code", "known_error": "In our tests on over 100 crystals, our DFT code's and VASP's mean charges of an element differed by 0.01 e in the median, and by about 0.3 e at most, in perchlorates, where our DFT code's match a calculation with all the electrons."}, "notes": ["A Bader charge is not an oxidation state: in a salt it's usually smaller, and in an alloy it also counts how the atoms share the space.", "Our own script averages the atoms' charges, and gives any maximum of the density on a bond between two like atoms of a non-metal or metalloid to those atoms.", "The values leave out spin–orbit coupling.", "The remaining notes are on the crystal's structure and ground state.", "With spin–orbit coupling a gap in r²SCAN is usually too narrow, so it needn't be nearer the real one than the gap without."], "structure": {"cell": {"a": 10.721, "b": 6.058, "c": 10.968, "beta": 104.96}, "sites": [["Bi", "4c", 0.25, 0.25, 0], ["Bi", "4e", 0, 0.238, 0.25], ["Sb", "8f", 0.1314, 0.3323, 0.6403], ["O", "8f", 0.0757, 0.3583, 0.086], ["O", "8f", 0.1399, 0.4459, 0.8135], ["O", "8f", 0.1969, 0.075, 0.3754]], "relaxed_in": "r²SCAN", "starting_structure": "a calculated one from the Alexandria database"}, "values": {"mean_charges_e": {"Bi": 1.98, "Sb": 1.86, "O": -1.28}, "mean_basin_volumes_Å3": {"Bi": 19.3, "Sb": 22.1, "O": 14.9}}, "ground_state": {"method": "r²SCAN", "program": "our DFT code", "energy_above_hull_meV_per_atom": 114, "magnetic_order": "none"}, "notes_on_the_results": {"notes": ["The remaining notes are on the crystal's structure and ground state.", "Another structure of this formula, one built by analogy with a form of SbAsO₃, in space group P2_1/c, lies 47 meV per atom below the crystal.", "Without spin–orbit coupling, a wide gap in r²SCAN of an oxide of Bi is typically within about 10% of the measured edge of absorption."]}, "run_times": {"this_property": ["Our DFT code, r²SCAN single point with Bader charges (20 atoms, 108 k-points): 13 s on 16 vCPUs (Intel Xeon)."]}}